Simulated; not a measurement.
{"formula": "KSr(BH4)3", "space_group": "Pna2_1", "property": "effective masses", "method": {"name": "r²SCAN without spin–orbit coupling or phonons, as the bare bands' conductivity masses, averaged over each edge's carriers at 300 K", "program": "The DFT code and BoltzTraP2 26.3.1", "known_error": "We have no test on bands as narrow as its holes', whose masses depend strongly on the functional, and whose real carriers often hop as small polarons, while in our tests the electrons' masses of 12 semiconductors were 8% off HSE06's."}, "notes": ["A carrier's mass is the harmonic mean over directions.", "The distance to the next band is the least at one k-point, among the states within 0.1 eV of the edge.", "Coordinates of k are in the reciprocal axes of the conventional cell.", "The remaining notes are on the crystal's structure and ground state.", "The gap in r²SCAN is typically 20 to 30% too narrow, by our tests."], "caution": "The crystal's structure or ground state is in some doubt; see the notes after the results.", "values": {"electron_mass_mₑ": 1.9, "electron_masses_by_direction_mₑ": {"along c": 1.1, "along b": 2.8, "along a": 3.8}, "electron_density_of_states_mass_mₑ": 4.0, "effective_density_of_conduction_states_at_300_K_per_cm3": 2e+20, "conduction_bottom_at": "near k = (0, 0.11, 0)", "distance_to_the_next_conduction_band_eV": 0.0, "hole_mass_mₑ": 5.5, "hole_masses_by_direction_mₑ": {"along c": 3.7, "along b": 7.1, "along a": 7.1}, "hole_density_of_states_mass_mₑ": 5.9, "effective_density_of_valence_states_at_300_K_per_cm3": 3.6e+20, "valence_top_at": "near k = (0, 0.11, 0)", "distance_to_the_next_valence_band_eV": 0.0}, "structure": {"cell": {"a": 8.133, "b": 8.059, "c": 11.247}, "sites": [["K", "4a", 0.025, 0.0084, -0.0176], ["Sr", "4a", 0.0312, 0.4959, 0.2523], ["B", "4a", 0.0594, 0.3961, 0.5138], ["B", "4a", 0.1522, 0.8282, 0.7066], ["B", "4a", 0.2536, 0.7823, 0.3169], ["H", "4a", 0.0004, 0.7059, 0.0811], ["H", "4a", 0.0509, 0.5163, -0.0248], ["H", "4a", 0.0111, 0.8015, 0.6759], ["H", "4a", 0.2077, 0.7433, 0.2178], ["H", "4a", 0.1811, 0.7066, 0.395], ["H", "4a", 0.1525, 0.9516, 0.7691], ["H", "4a", 0.1329, 0.3231, 0.435], ["H", "4a", 0.1565, 0.483, 0.5687], ["H", "4a", 0.1005, 0.2495, 0.8249], ["H", "4a", 0.2312, 0.9313, 0.3293], ["H", "4a", 0.2627, 0.3525, 0.1186], ["H", "4a", 0.2904, 0.2116, 0.262]], "relaxed_in": "r²SCAN", "starting_structure": "a calculated one from the Materials Project"}, "ground_state": {"method": "r²SCAN", "program": "dft", "energy_above_hull_meV_per_atom": 0, "magnetic_order": "none"}, "notes_on_the_results": {"notes": ["The remaining notes are on the crystal's structure and ground state.", "The crystal's relaxation moved far from the starting structure."]}, "run_times": {"this_property": ["r²SCAN single point with band energies, 7 runs (68 atoms, 18 k-points): from 14 s (bands at 2 k-points) to 2.1 min (bands at 320 k-points) on 16 vCPUs (AMD EPYC), summing to 7.8 min.", "BoltzTraP2, band interpolation and Boltzmann transport (68 atoms, 18 bands, 403 irreducible k-points): 9 s on 4 vCPUs (AMD EPYC).", "Together these used 2.1 vCPU-hours."]}}